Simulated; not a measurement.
{"formula": "AlN", "space_group": "P6_3mc", "property": "point defect", "of": {"defect": "Mg on Al's site"}, "method": {"name": "DD-RSH-CAM supercell at one k-point, with the atoms relaxed from where r²SCAN left them after a search in PBEsol, and corrected for its size, with r²SCAN's changes of energy in a larger supercell of 156 atoms", "program": "VASP 6.6.1, with our DFT code for the band gap and the permittivities, and pydefect 0.10.1 for the correction", "known_error": "Four deep acceptors' levels were 0.4 to 1.2 eV deeper than measured; those tests had no larger supercell and no relaxation in the hybrid."}, "notes": ["Charges from +1 to −1 were calculated, in a supercell of 64 atoms whose images lie 9.6 Å apart. There, at one mean-value k-point, away from Γ, VASP relaxed eleven defect structures with PBEsol, and then, with r²SCAN, the best at each charge that the defect held. A relaxation stops, often at its first step in the second functional, once it is predicted to gain under 4 meV more in the first or 8 meV in the second, and that gain is counted. One that runs out of steps may have up to 50 meV left. The size correction (after Kumagai and Oba) uses a static permittivity of 7.7 to 9.1 by axis.", "Only the nearest neighbours are listed, so longer bonds may be left out.", "The remaining notes are on the crystal's structure and ground state.", "The gap in r²SCAN is typically 20 to 30% too narrow, by our tests."], "caution": "The crystal's structure or ground state is in some doubt; see the notes after the results.", "values": {"host_band_gap_eV": 6.47, "stable_charges": [0, -1], "further_charges_may_be_stable": true, "transition_levels": [{"charges": "0/-1", "above_valence_band_eV": 1.36, "below_conduction_band_eV": 5.11}], "capture_of_a_carrier": {"charge_before": 0, "captures": "electron", "zero_phonon_line_eV": 5.11, "relaxation_energy_eV": 0.85, "mean_phonon_energy_meV": 76, "huang_rhys_factor": 11.2, "classical_barrier_to_nonradiative_capture_eV": 5.32, "emission_peak_if_radiative_eV": 4.26, "emission_width_at_300_K_eV": 0.63}}, "measured": ["Measured on AlN (wurtzite, P63mc): defect level above the valence band 0.51 eV (for Mg, acceptor).", "Measured on AlN (wurtzite, P63mc): defect level above the valence band 0.51 eV (for Mg, acceptor activation energy).", "Measured on AlN (P63mc): defect level above the valence band 530 meV, or 0.53 eV (for Mg, acceptor).", "Measured on AlN (P63mc): defect level above the valence band 510 meV (for Mg, acceptor, approximate value, optical and electrical measurements)."], "structure": {"cell": {"a": 3.107, "c": 4.979}, "sites": [["Al", "2b", "1/3", "2/3", 0], ["N", "2b", "1/3", "2/3", 0.3816]], "relaxed_in": "r²SCAN", "starting_structure": "a measured one from the Crystallography Open Database"}, "ground_state": {"method": "r²SCAN", "program": "our DFT code", "energy_above_hull_meV_per_atom": 0, "magnetic_order": "none"}, "notes_on_the_results": {"notes": ["VASP then relaxed the perfect cell and four of the defect's structures in DD-RSH-CAM, on the same lattice. The perfect cell's atoms hardly moved. The valence-band top is the perfect cell's highest level, moved by r²SCAN's step from its k-point to the true top, and the gap of 6.5 eV is DD-RSH-CAM's by our DFT code. DD-RSH-CAM's share of exact exchange falls from 100% at short range to 24% at long range, which is the inverse of the crystal's electronic permittivity, and is half way between at 0.3 Å.", "With r²SCAN, VASP also relaxed the states that are stable or nearly so in a larger supercell, of 156 atoms whose images lie 12.3 Å apart, and corrected them likewise. That changed their energies by +0.02 eV at 0 and −0.01 eV at −1. DD-RSH-CAM wasn't run in that cell, and its energies at those charges are given the same changes.", "As the Fermi level rises through the gap, the defect's charge goes from 0 to −1. (0/−1) lies 1.36 eV above the valence-band top and 5.11 eV below the conduction-band bottom. No positive state was found to be stable in the gap (but no starting structure put a second hole into the first one's distortion).", "Counting from the valence-band top, the study from r²SCAN's energies, in HSE06's gap of 5.6 eV, has (0/−1) at 1.00 eV. That puts (0/−1) 4.60 eV below HSE06's conduction-band bottom. That study's energy at a charge of 0 isn't plain r²SCAN's, whose self-interaction tends to spread a carrier. The trapped hole's energy is taken from its orbital, as calculated in the same structure without that carrier.", "At a charge of −1, it has 4 N at 2.02 to 2.05 Å, where Al had 4 N at 1.89 Å. At a charge of 0, with one unpaired electron and 66% of the atoms' spin on one N, it has 4 N at 1.98 to 2.25 Å, where Al had 4 N at 1.89 Å.", "The defect's own relaxation in DD-RSH-CAM gained 0.01 eV at +1, 0.27 eV at 0 and 0.00 eV at −1. With self-interaction taken out, the study in r²SCAN traps a hole 1.00 eV from the valence-band top, at a charge of 0. Methods can differ by half an eV or more on such a carrier, even on one structure.", "At a charge of 0 the defect can capture an electron from the conduction-band bottom, which frees 5.11 eV. The atoms then move, by 1.1 amu^½ Å in mass-weighted distance, and give 0.85 eV to phonons, so the emission peaks at 4.26 eV. Of that relaxation, 0.24 eV is the correction for the cell's size, mostly for the ions' polarisation beyond it. The motion and its forces are only those within the cell. By the forces that set off that motion, the phonons' mean energy is 76 meV, and so the Huang–Rhys factor is 11. That makes the band 0.60 eV wide at half its height in the cold, and 0.63 eV at 300 K. The two states' parabolas cross 5.3 eV up, which is the classical barrier to capture without light. Any error in DD-RSH-CAM's gap passes into these energies. Stiff modes rule the phonons' mean energy, so the Huang–Rhys factor is a lower bound. This hybrid's light wasn't checked against measurement.", "The remaining notes are on the crystal's structure and ground state.", "Only estimates put some other structures of this formula higher, so one may still be lower. They rest partly on a stored DFT result in our DFT code's r²SCAN, and partly on structures that a learned potential relaxed, and DFT didn't."]}, "run_times": {"this_property": ["Our DFT code, r²SCAN DFPT permittivity and Born charges with their ground state (4 atoms, 320 k-points, 320-point k-mesh for the density and further k-points of its own for the field's response): 12 s on 4 vCPUs (Intel Xeon).", "Our DFT code, RPA@r²SCAN dielectric matrix at one q-point with its ground state (4 atoms, 18 k-points, 374 empty bands, 150 eV screening cutoff): 3 s on 4 vCPUs (AMD EPYC).", "Our DFT code, DD-RSH-CAM single point (4 atoms, 144 k-points): 3 s on 16 vCPUs (AMD EPYC).", "Our DFT code, r²SCAN single point (4 atoms, 320 k-points): 4 s on 4 vCPUs (AMD EPYC).", "Our DFT code, HSE06 single point (4 atoms, 144 k-points): 3 s on 16 vCPUs (AMD EPYC).", "Our DFT code, r²SCAN single point with band energies (4 atoms, 600 k-points, bands at 4 k-points): 4 s on 4 vCPUs (AMD EPYC).", "Our DFT code, r²SCAN DFPT Γ-point phonons, permittivity and Born charges with their ground state (4 atoms, 320 k-points, 320-point k-mesh for the density and further k-points of its own for the field's response): 8 s on 4 vCPUs (Intel Xeon).", "pydefect, finite-size charge corrections, 18 runs: 2 s each on 4 vCPUs, summing to 36 s.", "Its runs, timed or not, include those on the perfect crystal, and the semilocal search for the defect's structures."]}}